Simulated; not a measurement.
{"formula": "Sn3Se2S", "space_group": "P-3m1", "property": "Mössbauer parameters", "of": {"nucleus": "119Sn"}, "method": {"name": "r²SCAN+rVV10", "program": "dft", "known_error": "These runs use's own PAW data, which differ from the ground state's."}, "notes": ["The parameters are for atoms at rest. Velocities are for the γ ray of 23.87 keV. The splitting has the sign of eQVzz, for the excited level's tabulated quadrupole moment Q of −132 mb (Stone, IAEA, INDC(NDS)-0833, 2021). A site's number counts its element's sites in the structure's order.", "The isomer shift is against CaSnO₃ or SnO₂, from the density at the nucleus by a straight line that is fitted to the measured shifts of 27 sites. How well it ranks similar crystals hasn't been tested.", "Spin–orbit coupling is left out, which can move the gradients at and beside Sn. In our tests it moved some heavy elements' by next to nothing, and Bi's in Bi₂Se₃ by over half.", "The remaining notes are on the crystal's structure and ground state.", "The ground state's two gaps alone don't show whether spin–orbit coupling has inverted the bands."], "caution": "The crystal's structure or ground state is in some doubt; see the notes after the results.", "structure": {"cell": {"a": 4.182, "c": 10.251}, "sites": [["Sn", "1a", 0, 0, 0], ["Sn", "2d", "1/3", "2/3", 0.3423], ["Se", "2d", "1/3", "2/3", 0.8286], ["S", "1b", 0, 0, 0.5]], "relaxed_in": "r²SCAN+rVV10", "starting_structure": "a calculated one from the Open Quantum Materials Database"}, "values": {"sites": {"Sn1": {"isomer_shift_mm_per_s": 3.7, "quadrupole_splitting_mm_per_s": 0.01, "Vzz_1e21_V_per_m2": -0.149, "asymmetry": 0, "Vzz_axis": "along c"}, "Sn2": {"isomer_shift_mm_per_s": 3.74, "quadrupole_splitting_mm_per_s": 0.0, "Vzz_1e21_V_per_m2": -0.008, "asymmetry": 0, "Vzz_axis": "along c"}}, "mean_isomer_shift_mm_per_s": 3.72}, "ground_state": {"method": "r²SCAN+rVV10", "program": "dft", "energy_above_hull_meV_per_atom": 61, "magnetic_order": "none"}, "notes_on_the_results": {"notes": ["By Löwdin's projections in the DFT code, Sn1's valence shell holds 1.88 s and 1.76 p electrons, of which the p orbital along the axis of Vzz holds 0.59 electrons, and the two across it 0.59 each on average; Sn2's valence shell holds 1.88 s and 1.71 p electrons, of which the p orbital along the axis of Vzz holds 0.57 electrons, and the two across it 0.57 each on average. These counts move charge from anions to cations, so they compare only between sites with like neighbours, and to about 0.03 electron. In our tests an imbalance of under 0.2 electron followed the gradient poorly. In a few test crystals an s electron was worth about +3.6 mm/s of shift, and a p electron −0.4.", "The remaining notes are on the crystal's structure and ground state.", "The ground state's bands, in r²SCAN+rVV10, touch or overlap only slightly, and that functional can close a real gap."]}, "run_times": {"this_property": ["r²SCAN+rVV10 single point with electric field gradients (6 atoms, 3,087 k-points): 72 s on 4 vCPUs (Intel Xeon).", "r²SCAN+rVV10 single point with electric field gradients on a coarser k-mesh as a check (6 atoms, 1,125 k-points): 40 s on 4 vCPUs (Intel Xeon).", "r²SCAN+rVV10 single point (6 atoms, 243 k-points): 10 s on 4 vCPUs (AMD EPYC).", "Together these used 8.1 vCPU-minutes."]}}